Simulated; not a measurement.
{"fragment": "CH2", "formula": "CH2", "face": "θ-CuAl₂(101)", "about": "Part of a network of reactions for the thermal atomic layer deposition of CuAl2 on itself. The slab was cut from the crystal at rev-vdW-DF2's lattice (a = 6.044, c = 4.870 Å), and is 6.3 Å thick, with its lowest 42% of atoms held and Al and Cu outermost. In rev-vdW-DF2 its surface energy is 20% above that of the lowest face that was tried, (001), at chemical potentials midway between those of the film's equilibria with its two neighbouring solids. In rev-vdW-DF2's tests of this slab with Cl, CO and an adatom, a finer k-mesh than the energies' moved an energy of adsorption by up to 0.03 eV (2.5%), a wider cell (where the site was the same) by 0.01 eV (1.1%), and more held layers by 0.11 eV (10.4%), where the percentages are of those energies' mean size. By rev-vdW-DF2's static energies this ending would take up more Al even at the film's Al-poor limit, so a lone fragment here binds to a face that would probably be partly covered. The film is taken to be this form of the crystal, though it may grow in another, or be amorphous.", "method": "Plane-wave PAW DFT. rev-vdW-DF2 made the structures and vibrations, from starts that learned potentials proposed, and r²SCAN+rVV10, optB88-vdW and RPBE are single points on those structures. optB88-vdW is close kin to rev-vdW-DF2, so their agreement shows little, and RPBE has no dispersion, so it binds large fragments too weakly. A star marks what is adsorbed. Each fragment is alone in its cell on a clean face, where a film that grows is crowded and rough. Energies are electronic, with no zero-point energy unless they say so. The slab is Al48Cu24, with its lowest 30 atoms held, in a cell of 1.41 nm² by 22.5 Å, with a dipole correction. Its k-mesh is 2×2 shifted for structures and 3×3 shifted for energies, which are extrapolated from a Gaussian smearing of 0.2 eV. Each energy had a search for lower electronic states. rev-vdW-DF2's also tested for a magnet, and the other methods have spin only where it found one. Free molecules and solids were relaxed in rev-vdW-DF2 too, in cells and meshes of their own, and each method has one cutoff for them and the slab. Atoms count as bonded within 1.22 times the sum of their covalent radii plus 0.1 Å, and hollows of different stacking aren't told apart. Wavenumbers are with the slab held still, so by the reduced mass the stretch of a bond to one of its atoms is too low, by up to about half where that atom is much the lighter.", "search": "The learned potential PET-MAD relaxed 32 starts, which were made by docking it at random sites. It then tried 16 changes to the lowest. Another learned potential relaxed 96 more starts. DFT relaxed 2 of the proposed structures.", "known_errors": ["Against 9 binding energies of H, O and small molecules on Ru, Rh and Ir, derived from measurements, the mean absolute error was 0.33 eV (29% of the mean size) in rev-vdW-DF2, 0.49 (43%) in r²SCAN+rVV10, 0.33 (29%) in optB88-vdW and 0.29 (25%) in RPBE. In rev-vdW-DF2, all of them were too strong. RPBE's error is mostly that of NH₃ and two alkanes, which it binds too weakly or not at all. In rev-vdW-DF2, 7 differences between them of over 0.2 eV (0.61 on average) were 25% off, and 100% had the right sign. So rev-vdW-DF2 missed our pass mark (0.2 eV and 25%, with differences under 50% off and 85% right in sign). Trends between faces are barely tested. No measured case had a halogen, a precursor or a large ligand, or was on Mo or a compound.", "A random 75 early fragments were searched again, about three times as hard and from another seed. In rev-vdW-DF2 that found a state over 0.1 eV lower (3% of a mean formation energy) in 6 of them, by at most 0.8 eV. The larger ones among them had had about 50 to 65 starts on PET-MAD, where later ones have 112."], "formation_energy_eV": {"reaction": "CH4(g) → CH2* + H2(g)", "rev-vdW-DF2": 1.09, "r²SCAN+rVV10": 1.07, "optB88-vdW": 1.06, "RPBE": 1.46, "range": "0.40 eV, 34% of their mean size (0.03 eV without RPBE)", "signs": "agree"}, "in_rev-vdW-DF2": {"bonded": "C to 2 Al and 1 Cu", "bonds_to_the_slab_Å": {"C1–Al(s)": [2.03, 2.17], "C1–Cu(s)": [2.09]}, "own_bonds_Å": {"C1–H2": 1.11, "C1–H3": 1.1}, "bader_charge_e": -1.24, "bader_charges_e": {"C1": -1.29, "H2": 0.02, "H3": 0.04}, "work_function_eV": {"clean": 4.6, "with_it": 4.49}, "d_band_centre_of_the_bonded_atoms_when_clean_eV": -3.3, "largest_move_of_a_slab_atom_Å": 0.32, "wavenumbers_cm-1": "213 343 425 517 628 776 1298 2830 3014", "poses_and_their_eV_above_it_on_the_structures_mesh": [["C to 2 Al and 1 Cu", 0.0], ["C to 2 Al and 1 Cu", 0.06]], "structure_Å": "C1 0.00 0.00 1.01; H2 0.33 1.06 1.07; H3 0.01 -0.39 2.03; Al(s) 1.66 0.03 -0.40; Cu(s) -0.21 -1.63 -0.28; Al(s) -1.67 0.53 -0.01"}, "run_times": ["a search for a fragment's poses with the learned potential PET-MAD (75 atoms): 114 s on 16 vCPUs (Intel Xeon).", "relaxations with a learned potential, and not DFT (75 atoms): 4 s on one shared H100.", "rev-vdW-DF2 relaxation of a slab, 3 runs (72 to 75 atoms): 51 to 61 s each on 16 vCPUs (AMD EPYC, Intel Xeon).", "rev-vdW-DF2 single point on a slab, with a search for lower electronic states, 3 runs (72 to 75 atoms): 18 to 374 s each on 16 vCPUs (AMD EPYC, Intel Xeon).", "r²SCAN+rVV10 single point on a slab, with a search for lower electronic states, 2 runs (72 to 75 atoms): 129 to 152 s each on 16 vCPUs (AMD EPYC, Intel Xeon).", "optB88-vdW single point on a slab, with a search for lower electronic states, 2 runs (72 to 75 atoms): 28 to 62 s each on 16 vCPUs (AMD EPYC, Intel Xeon).", "RPBE single point on a slab, with a search for lower electronic states, 2 runs (72 to 75 atoms): 21 to 42 s each on 16 vCPUs (AMD EPYC, Intel Xeon).", "rev-vdW-DF2 force constants of an adsorbate by finite differences in the DFT code (75 atoms): 255 s on 16 vCPUs (AMD EPYC)."]}